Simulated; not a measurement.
{"formula": "CdZnTe2", "space_group": "P-4m2", "property": "large polarons", "method": {"name": "r²SCAN+rVV10, by Fröhlich's model and Feynman's solution of it, from the band masses, the Born charges and the vibrations at Γ, with the response to a field in r²SCAN", "program": "dft", "known_error": "In our tests on six simple semiconductors and halides, the electrons' coupling lay within 20% of the value that follows from measurements in five (listed by Devreese, arXiv:cond-mat/0004497) and was half of it in CuCl (whose measured phonon we took from memory), and holes, edges of d or f bands and compounds of Pb, Bi or Po weren't tested."}, "notes": ["Spin–orbit coupling is left out. Where the edge is made of the p, d or f levels of Te, it can change a mass severalfold, and the other values change with the mass.", "Masses are in electron masses, at the polar phonons' energy from each band edge, and α is the Fröhlich coupling. The model leaves out short-range forces, which can trap a carrier whatever its α.", "The remaining notes are on the crystal's structure and ground state.", "The gap in r²SCAN+rVV10 is typically 20 to 30% too narrow, by our tests.", "With spin–orbit coupling a gap in r²SCAN+rVV10 is usually too narrow, so it needn't be nearer the real one than the gap without."], "caution": "Some of these results are doubtful; see the notes after them.", "values": {"electron_frohlich_coupling": 0.275, "electron_polaron_binding_meV": 6.2, "electron_polaron_mass_m_e": 0.11, "hole_frohlich_coupling": 0.548, "hole_polaron_binding_meV": 12, "hole_polaron_mass_m_e": 0.46, "mean_longitudinal_polar_phonon_meV": 23}, "structure": {"cell": {"a": 4.436, "c": 6.346}, "sites": [["Cd", "1a", 0, 0, 0], ["Zn", "1c", 0.5, 0.5, 0.5], ["Te", "2g", 0, 0.5, 0.2705]], "relaxed_in": "r²SCAN+rVV10", "starting_structure": "an ordered model of a disordered alloy, made by putting other elements into a structure from the Materials Project or the Crystallography Open Database and relaxing it with the learned potential PET-OMat"}, "ground_state": {"method": "r²SCAN+rVV10", "program": "dft", "energy_above_hull_meV_per_atom": 12, "magnetic_order": "none"}, "notes_on_the_results": {"notes": ["ε∞ is 7.69 and ε₀ is 10.5, and 1/ε∞ − 1/ε₀, as a mean over directions, is 0.0349. The longitudinal polar modes that screen most lie between 19 and 24 meV.", "Electrons, at Γ: the conductivity mass is 0.10, and α uses ⟨√m⟩² = 0.10. Summed over the polar modes, α is 0.28, and with a mean phonon of 23 meV the length √(ħ/2mω) is 40.7 Å. The polaron is bound by 6.2 meV, and its mass is 0.11.", "Holes, at Γ: the conductivity mass is 0.41, and α uses ⟨√m⟩² = 0.41, over 2 bands. Summed over the polar modes, α is 0.55, and with a mean phonon of 23 meV the length √(ħ/2mω) is 20.4 Å. The polaron is bound by 12.4 meV, and its mass is 0.46. With the band's anisotropy, the coupling is taken to add to the polaron's mass as α = 0.62 would in a round band. By direction and band, the masses run from about 0.086 to 1.9 or more, so one mass stands for them only roughly.", "With so narrow a calculated gap, ε∞ and a light band's mass can be far off, and the polarons' values with them.", "The remaining notes are on the crystal's structure and ground state.", "Another structure of this formula, one from the Materials Project in space group I-42d, lies 8 meV per atom below the crystal."]}, "run_times": {"this_property": ["r²SCAN+rVV10 finite-difference Γ-point phonons with their ground state (4 atoms, 245 k-points): 26 s on 16 vCPUs (AMD EPYC).", "r²SCAN DFPT permittivity and Born charges with their ground state (4 atoms, 245 k-points, 700-point k-mesh for the density and further k-points of its own for the field's response): 1.7 min on 4 vCPUs (Intel Xeon Platinum 8375C).", "r²SCAN+rVV10 single point with band energies (4 atoms, 72 k-points, bands at 49 k-points): 11 s on 4 vCPUs (AMD EPYC).", "Together these used 14 vCPU-minutes."]}}